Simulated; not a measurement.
{"formula": "Ba2CaCu2ZnO6", "space_group": "P4/mmm", "property": "orbital make-up of the electronic states", "method": {"name": "r²SCAN+U (U = 3 eV on Cu), with Löwdin's projections of the states", "program": "our DFT code", "known_error": "In our tests on eleven compounds of Cr to Ni, VASP's U, which acts on other orbitals than our DFT code's, gave the d states 1 to 9 points more of the valence edge, in one made the lowest empty state another band's, and moved the d states' centre up by up to 0.4 eV and the anion's p down by up to 0.6 in the five where those were compared, while another choice of orbitals often changes a share by 10 to 60% of itself."}, "notes": ["Our DFT code projects the states on free atoms' orbitals, made orthogonal by Löwdin's method, and our own script averages over energy, so counts and shares are approximate.", "A shell's centre is the mean energy of the middle 80% of its filled states, over all its element's atoms, and its marks are the means around their 10% and 90% points. Its count includes its share of the bonds, so a formally empty shell has one too.", "What a shell has below the lowest energy that is counted, as in the 2s bands of N, O and F, is left out, so its count can be short.", "In our tests against measurement (in arXiv:1505.05245 and arXiv:2007.11150), r²SCAN put the d states of Zn and Cd 1.6 to 3.2 eV too high.", "Energies are from the valence-band top, and states are counted down to −12 eV, or −17 for Ba 5p and Zn 3d. A shell may have gaps between its marks, so its centre is a mean and needn't be a level. Weight in a distant band can pull a mark far out, and the centre too.", "The U lowers the filled states of the shell that it acts on and raises the empty ones, so these figures depend on its size.", "The shares of the highest filled and the lowest empty state are means over any states that are degenerate with them. Those within 0.3 eV can differ, since a flatter band nearby can outweigh that state.", "The rest of the states lies in shells that aren't named, such as most elements' outer s, or in no orbital, as between the atoms. Most metals' empty p shells aren't projected on, so their neighbours' counts and shares take in part of that weight.", "The empty d shells of Ba and Ca are projected on for the shares, and not for the counts.", "The d shells of Ba and Ca are wide enough to take in part of the neighbours' states, so their weight in the filled states can be too high.", "These states are calculated without spin–orbit coupling, which would split Ba 5p.", "The remaining notes are on the crystal's structure and ground state.", "In our tests on ten oxides and oxychlorides of divalent Cu, the gap in r²SCAN with a U missed measured ones by 0.4 eV on average, and was from 1.0 too narrow to 0.4 too wide.", "r²SCAN+U can choose the wrong magnetic order, or give one to a crystal that really has none."], "caution": "The crystal's structure or ground state is in some doubt; see the notes after the results.", "structure": {"cell": {"a": 3.872, "c": 12.418}, "sites": [["Ba", "2g", 0, 0, 0.2784], ["Ca", "1a", 0, 0, 0], ["Cu", "2h", 0.5, 0.5, 0.1212], ["Zn", "1d", 0.5, 0.5, 0.5], ["O", "2h", 0.5, 0.5, 0.3595], ["O", "4i", 0, 0.5, 0.1252]], "relaxed_in": "r²SCAN+U (U = 3 eV on Cu)", "starting_structure": "a calculated one from the Alexandria database"}, "values": {"filled_shells": {"Ba 5p": {"electrons_per_atom": 5.9, "centre_eV": -11.69, "lower_mark_eV": -12.0, "upper_mark_eV": -10.8}, "Cu 3d": {"electrons_per_atom": 9.2, "centre_eV": -4.0, "lower_mark_eV": -5.5, "upper_mark_eV": -1.7}, "Zn 3d": {"electrons_per_atom": 9.8, "centre_eV": -7.42, "lower_mark_eV": -7.6, "upper_mark_eV": -6.6}, "O 2p": {"electrons_per_atom": 5.3, "centre_eV": -2.66, "lower_mark_eV": -5.4, "upper_mark_eV": -1.0}}, "shares_within_0.3_eV_of_the_valence_band_top_percent": {"O 2p": 75, "Cu 3d": 21, "the rest": 4}, "shares_within_0.3_eV_of_the_conduction_band_bottom_percent": {"Cu 3d": 65, "O 2p": 18, "Ba 5d": 1, "the rest": 16}, "shares_of_the_highest_filled_state_percent": {"O 2p": 77, "Cu 3d": 19, "the rest": 3}, "shares_of_the_lowest_empty_state_percent": {"Cu 3d": 67, "O 2p": 13, "Ba 5d": 1, "the rest": 18}}, "ground_state": {"method": "r²SCAN+U", "program": "our DFT code", "energy_above_hull_meV_per_atom": 59, "magnetic_order": "antiferromagnetic"}, "notes_on_the_results": {"notes": ["The highest energy at which Ba 5p holds most of the states is −11.30 eV, and the next band begins 3.55 eV above that.", "The remaining notes are on the crystal's structure and ground state.", "The electrons with a U may settle in several states, and this is the lowest that a search found in this cell."]}, "run_times": {"this_property": ["Our DFT code, r²SCAN+U single point with density of states, 2 runs (24 atoms, 75 k-points, 500-point k-mesh for the density of states, spin-polarised): 37 to 66 s each on 16 vCPUs (AMD EPYC).", "Of these, the runs added for the analysis of the shells (methods run: r²SCAN+U) used 9.9 vCPU-minutes.", "Of these, the runs added for the analysis of the band edges (methods run: r²SCAN+U) used 18 vCPU-minutes.", "A calculation may also rest on runs that weren't added for it."]}}